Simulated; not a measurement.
{"formula": "Cs2RuCl2F4", "space_group": "Fmmm", "property": "a calculation that gave no result", "of": {"calculation": "magnetocrystalline anisotropy", "settings": {"functional": "r2SCAN", "self-consistent": false}}, "method": {"name": "magnetocrystalline anisotropy, for the crystal as relaxed in r²SCAN", "program": "dft"}, "notes": ["The remaining notes are on the crystal's structure and ground state.", "r²SCAN can choose the wrong magnetic order, or give one to a crystal that really has none."], "caution": "The crystal's structure or ground state is in some doubt; see the notes after the results.", "structure": {"cell": {"a": 8.482, "b": 9.594, "c": 10.293}, "sites": [["Cs", "8f", 0.25, 0.25, 0.25], ["Ru", "4a", 0, 0, 0], ["Cl", "8g", 0.2761, 0, 0], ["F", "8h", 0, 0.1973, 0], ["F", "8i", 0, 0, 0.1904]], "relaxed_in": "r²SCAN", "starting_structure": "a calculated one from the Alexandria database"}, "ground_state": {"method": "r²SCAN", "program": "dft", "energy_above_hull_meV_per_atom": 9, "magnetic_order": "antiferromagnetic"}, "notes_on_the_results": {"notes": ["The anisotropy is not settled, since the spins' response to spin–orbit coupling could not be solved in second variation. Self-consistent runs, which don't need that response, weren't made.", "The remaining notes are on the crystal's structure and ground state.", "The crystal's relaxation began in space group I4/mmm with 9 atoms in the primitive cell, and didn't keep that symmetry.", "Without a U, the gap in r²SCAN of a compound with moments on an open d shell can be several times too narrow.", "The ground state leaves out spin–orbit coupling, which is strong on Ru, and can change or remove the moments, and with them the order and any gap."]}, "run_times": {"this_calculation": ["r²SCAN single point with force-theorem magnetic anisotropy, stopped by an error (18 atoms, 45 k-points, spin-polarised): 40 s on 16 vCPUs (Intel Xeon).", "r²SCAN single point (18 atoms, 45 k-points, spin-polarised): 31 s on 4 vCPUs (Intel Xeon).", "pymatgen, Ewald sums of magnetic dipoles: 1 s on 4 vCPUs (Intel Xeon).", "Together these used 13 vCPU-minutes."]}}